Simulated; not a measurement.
{"property": "core-level binding energies and their shifts (XPS)", "surface": "Ru(0001), with a quarter layer of O in hcp hollows (2×2)", "species": "SiF2 (silicon difluoride), adsorbed whole. Its Si is bonded to 1 O and 1 Ru of the surface. Within the slab 1 Ru–O bond opened.", "structure_from": "r²SCAN+rVV10 in our DFT code relaxed it, after a search with a learned potential. It's the lowest structure found in which the adsorbate stays whole, and its reactions, which may lead lower, weren't searched for. In that functional it lies at -3.30 eV from the clean slab and the free adsorbate.", "series": ["Core levels after adsorption of SiF2 on the metals, nitrides and oxides that meet in selective deposition, changing the surface", "Core levels after adsorption of SiF2 on Ru(0001), changing how the surface is ended"], "slab": "The slab was cut from the bulk crystal, with 4 atomic layers. The lowest 2 are held at the bulk's places. Here its cell has 64 Ru, 4 O, Si and 2 F in all, on 1.01 nm², which makes 0.99 of the added species per nm².", "definition": "A binding energy is the energy that takes one electron out of that atom's core shell, with the other electrons relaxed and the nuclei held, as in the main line of an X-ray photoelectron spectrum (XPS). It counts from the Fermi level. For a shift from a gas, the clean face's work function is added. A shift is this line less the other, so that a positive one is a higher binding energy. Its initial-state part is the change in the depth of the shell's Kohn–Sham level without a hole, and its final-state part is the rest, which is negative where the hole is better screened. Satellites, multiplets and vibrations are left out.", "method": "Plane-wave PAW DFT in VASP 6.6.1, in r²SCAN, RPBE and PBEsol, all on that one structure, with a cutoff of 450 eV, real-space projectors, Gaussian smearing of 0.15 eV, a shifted 3×3 mesh, and the Coulomb kernel cut off across the vacuum. The PAW files are Ru, O, Si_GW and F. Each energy is the difference of two self-consistent total energies, with and without the hole (ΔSCF). The hole is spherical and has no spin, and the rest of the core is frozen. The runs have no spin. The electron goes to the Fermi level. Our own classical correction, for a charge and its mirror image with the calculated dipole, takes out the repulsion of the hole's periodic images. Charges are Bader's, from critic2, and count the hole's own. They're only a rough guide to a shift, since a hole makes its atom's basin swell, and the border between two atoms of one element moves easily. So a species' gain of Bader electrons overstates what the hole draws from the slab, most of all where its atom is bonded to the surface. A bond here is a distance within about 0.4 Å of the sum of two covalent radii.", "scale": "The calculation gives only differences, so each functional is made to match one measured line of each element, which no shift depends on: Si 2p3/2 at 107.1 eV in SiH4 gas (our estimate from the 107.3 eV that Ozaki et al., 2016 give for Si 2p, which we take for the doublet's centre); F 1s at 694.31 eV in HF gas (as given by Beach, 1985); Ru 3d5/2 at 280 eV from the Fermi level in ruthenium (as given by the X-Ray Data Booklet); O 1s at 539.9 eV in H2O gas (as given by Ozaki et al., 2016).", "known_errors": "Our lab check was on faces of metals, clean and with atoms or small molecules. r²SCAN missed 19 measured shifts of the substrate's own top atoms by 0.07 eV on average, or 20% of their mean size (RPBE by 0.06 eV and PBEsol by 0.06 eV), and by 0.1 at most, and had the right sign in 15 of the 15 of 0.2 eV or more. It missed 34 binding energies by 0.20 eV on average, or 0.05% (RPBE by 0.26 eV and PBEsol by 0.27 eV), and by 0.7 at most. In a change of those from one species or surface to another it missed by 0.29 eV, or 23% of the changes' mean size. That met our own marks. It had no case like this one, with such a species on this sort of substrate, so these values' errors may be larger. On the molecules by which we chose the PAW files, r²SCAN's shifts differed on average from those of all-electron PySCF, whose whole core relaxes, by 0.18 eV for Si (7%; 6 molecules; 0.11 eV in the final-state part alone), 0.03 eV for F (3%; 8 molecules; 0.01 eV in the final-state part alone), 0.34 eV for Ru (5%; 3 molecules; 0.07 eV in the final-state part alone) and 0.03 eV for O (2%; 8 molecules; 0.05 eV in the final-state part alone). In tests on Al, Cu or Ru, a line moved by 0.02 eV on average and 0.07 at most with the holes twice as far apart, at the same coverage (6 holes, in PBEsol); by 0.01 eV on average and 0.02 at most with a finer k-mesh (6 holes, in PBEsol); by 0.04 eV on average and 0.14 at most with a cutoff of 600 eV and exact projectors (6 holes, in r²SCAN). At the top of a tall species the holes' distance moved one by 0.11 eV. No thicker slab of a metal was tested. No shift of a surface species from a free molecule was checked against measurements, and such a one also has the error of the face's vacuum level. The lines are for this coverage, and include the field of the species in the other cells. In three PBEsol tests outside metals, a quarter of the coverage moved a line by 0.14 to 0.37 eV, or 14 to 27% of the species' change to the vacuum level. A line also depends on its structure: bonds 0.02 Å shorter moved one molecule's Hf 4f by 0.22 eV.", "substrate": {"about": "Its own lines are of a hole in a supercell of 96 atoms of the bulk crystal, at the slab's calculated lattice. The scales' crystals have lattices of their own, so even a pure metal's line can differ a little from the one that sets its scale.", "binding_energy_eV": {"Ru 3d5/2": {"r²SCAN": 279.99, "RPBE": 280.0, "PBEsol": 279.99}}, "clean_face's_work_function_eV": {"r²SCAN": 5.21, "RPBE": 5.02, "PBEsol": 5.3}, "work_function_with_the_species_in_r²SCAN_eV": 5.8}, "lines": [{"line": "Si 2p3/2", "atom": "Si1", "which_is": "Si in SiF2, bonded to 2 F, and to O and Ru of the surface", "atoms_like_it_with_itself": 1, "bond_lengths_ang": {"F": [1.59, 1.59], "surface O": [1.67], "surface Ru": [2.39]}, "height_over_the_clean_face's_outermost_heavy_atom_ang": 0.9, "binding_energy_eV": {"r²SCAN": 100.93, "RPBE": 100.89, "PBEsol": 100.87}, "shifts": [{"from": "free SiF2's Si bonded to 2 F", "eV": {"r²SCAN": -4.06, "RPBE": -4.12, "PBEsol": -4.01}, "initial-state_part_in_r²SCAN_eV": -0.17, "final-state_part_in_r²SCAN_eV": -3.89}], "in_r²SCAN": {"bader_charge_without_and_with_the_hole_e": [2.52, 2.26], "species'_gain_of_bader_electrons_with_the_hole": 1.1, "correction_for_the_hole's_images_already_included_eV": -0.02}}, {"line": "F 1s", "atom": "F2", "which_is": "F in SiF2, bonded to Si", "atoms_like_it_with_itself": 2, "bond_lengths_ang": {"Si": [1.59]}, "height_over_the_clean_face's_outermost_heavy_atom_ang": 1.9, "binding_energy_eV": {"r²SCAN": 685.14, "RPBE": 685.09, "PBEsol": 685.09}, "shifts": [{"from": "free SiF2's F bonded to Si", "eV": {"r²SCAN": -2.86, "RPBE": -2.93, "PBEsol": -2.82}, "initial-state_part_in_r²SCAN_eV": -0.57, "final-state_part_in_r²SCAN_eV": -2.29}], "in_r²SCAN": {"bader_charge_without_and_with_the_hole_e": [-0.85, -0.06], "species'_gain_of_bader_electrons_with_the_hole": 0.59, "correction_for_the_hole's_images_already_included_eV": -0.1}}, {"line": "Ru 3d5/2", "atom": "Ru3", "which_is": "surface Ru bonded to 9 Ru, and to Si of the species", "atoms_like_it_with_itself": 1, "bond_lengths_ang": {"Ru": "2.56 to 2.80", "species Si": [2.39]}, "height_over_the_clean_face's_outermost_heavy_atom_ang": -1.2, "binding_energy_eV": {"r²SCAN": 279.72, "RPBE": 279.72, "PBEsol": 279.7}, "shifts": [{"from": "the substrate's own line", "eV": {"r²SCAN": -0.27, "RPBE": -0.27, "PBEsol": -0.29}, "initial-state_part_in_r²SCAN_eV": -0.33, "final-state_part_in_r²SCAN_eV": 0.06}], "in_r²SCAN": {"bader_charge_without_and_with_the_hole_e": [-0.32, -0.61], "correction_for_the_hole's_images_already_included_eV": 0.0}}, {"line": "O 1s", "atom": "O4", "which_is": "surface O bonded to 2 Ru, and to Si of the species", "atoms_like_it_with_itself": 1, "bond_lengths_ang": {"Ru": [2.17, 2.17], "species Si": [1.67]}, "height_over_the_clean_face's_outermost_heavy_atom_ang": 0.5, "binding_energy_eV": {"r²SCAN": 530.03, "RPBE": 530.07, "PBEsol": 530.27}, "in_r²SCAN": {"bader_charge_without_and_with_the_hole_e": [-1.28, -0.86], "correction_for_the_hole's_images_already_included_eV": -0.01}}], "agreement_of_the_functionals": {"shifts_whose_sign_they_agree_on": 3, "shifts_whose_sign_they_disagree_on": 0, "their_mean_span": "0.08 eV, or 3% of the shifts' mean size"}, "clean_face's_top_atoms'_binding_energies_in_r²SCAN_eV": ["O bonded to 3 Ru, 0.0 Å deep: 530.12", "Ru bonded to O and 9 Ru, 1.1 Å deep: 280.10", "Ru bonded to 9 Ru, 1.2 Å deep: 279.49", "Ru bonded to 12 Ru, 3.2 Å deep: 280.20"], "structure": {"about": "In Å, with z along the outward normal. The atoms with lines are numbered, and the rest of the species and the slab's nearest atoms follow.", "cell_ang": [[10.788, 0.0, 0.0], [-5.394, 9.343, 0.0], [0.0, 0.0, 20.0]], "atoms": ["Si1 0.00 0.00 0.00", "F2 0.42 -1.20 0.96", "Ru3 -0.96 -0.55 -2.11", "O4 1.40 0.80 -0.45", "F -0.82 0.97 0.96", "Ru 1.84 -0.51 -2.11", "Ru 0.48 1.83 -2.12", "Ru -3.52 -0.58 -2.08", "Ru -2.26 -2.77 -2.08", "Ru -0.92 -2.09 -4.20", "Ru -2.27 0.24 -4.20", "Ru 3.11 1.79 -2.17", "Ru 0.44 0.25 -4.20", "Ru 0.44 -2.82 -2.16", "Ru -2.23 1.79 -2.16"]}, "run_times": ["the ground state of a slab in VASP, in PBEsol and then RPBE and then r²SCAN (71 atoms): 2,280 s on 16 vCPUs (AMD EPYC).", "a core hole of a slab in VASP, in PBEsol and then RPBE and then r²SCAN, 4 runs (71 atoms): 1,188 to 1,789 s each on 16 vCPUs (AMD EPYC, Intel Xeon)."]}